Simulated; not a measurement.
{"material": "amorphous Ta₅₁Hf₄₉ oxide", "nominal_atomic_percent": {"Hf": 15.05, "O": 69.28, "Ta": 15.67}, "how_its_cells_were_made": "The learned potential PET-MAD-S 1.6 cooled 6 melts of about 102 atoms (starting temperature 4300 to 4500 K) at 95 to 99 K/ps, with its pressure corrected to DFT's, to 45% of their starting temperature, and then to 300 K in a few ps. VASP, in r²SCAN+rVV10 without spin, then relaxed each glass's atoms and volume at 0 K. Springs kept the hot anions from pairing. So fast a quench leaves more disorder than a real glass has, and the composition may really crystallise or unmix.", "cell": "Number 1 of 6. One cell's values scatter about the glass's.", "atoms_in_the_cell": {"Hf": 15, "O": 70, "Ta": 16}, "structure": {"method": "A learned potential's quench, last relaxed in r²SCAN+rVV10 by our DFT code.", "cubic_cell_side_angstrom": 10.917, "positions_angstrom": {"Hf": [[6.83, 9.76, 6.48], [2.47, 5.69, 5.33], [10.89, 4.95, 3.64], [4.05, 0.79, 7.15], [6.34, 1.37, 4.53], [6.91, 7.68, 10.69], [6.47, 7.67, 3.43], [10.2, 5.4, 7.58], [1.84, 2.18, 3.24], [9.54, 1.58, 4.74], [0.85, 3.05, 0.25], [4.97, 4.6, 2.59], [4.97, 3.79, 5.88], [8.12, 2.14, 7.59], [7.86, 4.05, 3.17]], "O": [[5.86, 4.21, 9.96], [5.62, 0.86, 2.69], [8.53, 3.81, 8.68], [3.13, 9.4, 8.72], [2.78, 8.05, 1.42], [1.41, 9.96, 10.57], [0.59, 3.93, 7.98], [6.96, 9.75, 10.5], [4.04, 10.37, 0.78], [2.92, 3.6, 10.1], [5.94, 3.4, 4.04], [4.6, 8.26, 3.76], [0.41, 5.23, 5.74], [0.29, 7.22, 0.95], [4.16, 5.17, 4.41], [7.97, 2.0, 3.51], [6.86, 1.98, 9.3], [5.04, 1.88, 0.21], [6.95, 7.89, 5.46], [0.5, 3.36, 2.27], [1.98, 1.59, 7.24], [8.12, 1.97, 0.47], [10.15, 6.11, 9.42], [3.74, 2.95, 2.6], [2.29, 7.33, 9.85], [7.01, 6.77, 8.9], [2.06, 8.77, 4.09], [2.11, 1.66, 1.2], [7.96, 5.58, 0.01], [1.79, 6.02, 3.33], [6.71, 5.7, 3.57], [9.98, 9.45, 5.54], [6.83, 2.76, 6.23], [4.8, 8.04, 10.14], [1.73, 3.75, 4.47], [9.39, 5.28, 2.31], [10.31, 8.81, 9.35], [8.92, 7.83, 0.45], [0.52, 1.6, 9.77], [5.65, 10.32, 4.88], [7.96, 0.5, 5.76], [3.93, 5.48, 1.06], [9.56, 3.66, 4.36], [0.7, 1.62, 4.85], [9.96, 2.36, 6.65], [8.52, 5.71, 6.57], [8.06, 8.92, 3.19], [1.11, 5.05, 0.13], [8.26, 8.7, 7.5], [3.04, 0.34, 3.3], [6.15, 7.32, 1.51], [3.4, 1.0, 9.18], [5.82, 0.08, 7.61], [10.87, 7.32, 7.19], [6.69, 3.92, 1.55], [2.9, 4.13, 6.53], [3.92, 5.8, 8.85], [2.89, 7.16, 6.61], [9.91, 0.17, 3.4], [4.41, 1.78, 5.4], [8.73, 0.38, 8.58], [9.43, 10.6, 0.33], [0.22, 9.36, 2.16], [9.79, 3.85, 0.08], [10.56, 7.36, 3.66], [0.59, 10.36, 7.71], [5.42, 8.23, 7.39], [3.29, 10.12, 6.12], [4.69, 2.74, 7.73], [5.71, 5.43, 6.73]], "Ta": [[1.36, 7.76, 2.65], [3.27, 8.98, 10.74], [7.0, 6.7, 7.05], [3.69, 9.79, 4.37], [3.81, 7.63, 8.16], [9.86, 5.85, 0.31], [4.14, 1.15, 1.66], [7.72, 3.63, 10.48], [2.88, 5.6, 10.46], [7.91, 0.4, 10.26], [10.17, 8.96, 7.43], [9.8, 9.24, 3.69], [1.59, 0.31, 9.04], [4.64, 2.89, 9.58], [1.13, 3.02, 6.41], [10.45, 9.04, 0.25]]}}, "density": {"method": "The volume that VASP's r²SCAN+rVV10 gave after the learned potential's quench.", "known_error": "It was 4% from the measured density (root mean square) in 45 oxide glasses and dense films.", "g_per_cm3": 8.54}, "thermal_conductivity": {"method": "Calculated by the harmonic theory of Allen and Feldman, in r²SCAN+rVV10 without spin, by our plane-wave PAW DFT code. That relaxed the cell's atoms again at its volume, to 0.003 eV/Å, and found its force constants by perturbation theory, at 500 eV and Γ. They were interpolated to 4×4×4 wavevectors, with the long-ranged forces of the Born charges. A mode's diffusivity sums its couplings to the others by the heat flux, and we gave that sum's delta function a Gaussian's standard deviation of 1.1 meV, which is four spacings of the lower half of the modes. The modes have Bose–Einstein statistics, and the structure is frozen at every temperature. Anharmonicity, the long free paths of sound waves, any electrons' heat and a film's interfaces are left out.", "known_error": "It usually reads low, and it failed its check on films. For about 55 bulk oxide glasses at room temperature, it gave a median 0.8 of the measured value, and 0.65 to 1.1 for eight in ten. About a quarter of those were measured as diffusivities, which we multiplied by our own heat capacities. For 19 oxide and nitride films the median was 0.8 too, but that range was 0.5 to 1.6, and it predicted the changes between one laboratory's films no better than assuming none. In–Zn and In–Ga–Zn oxides read 0.45 to 0.75, and no oxide of Hf or Zr could be checked. Other temperatures are nearly unchecked, and the cold values can be much lower still, as Si₃N₄'s was at 100 K.", "at_300_k_w_per_m_k": 0.739, "along_x_y_and_z_at_300_k_w_per_m_k": [0.703, 0.763, 0.751], "by_temperature_w_per_m_k": {"100 K": 0.365, "150 K": 0.497, "200 K": 0.601, "250 K": 0.68, "300 K": 0.739, "400 K": 0.816, "500 K": 0.862, "600 K": 0.89}}, "dielectric_response": {"method": "Perturbation theory in r²SCAN+rVV10 by our DFT code, on a shifted 2×2×2 mesh, with the ions' part from the harmonic modes at Γ. One soft mode can dominate that part in a cell.", "known_error": "These weren't themselves checked against measurements. In 356 oxide cells both constants were a median 2% above those of a method in VASP, whose static constant erred by about 25% against measured oxides. That one was 1.6 to 1.8 times too high for five of nine films with much La or Zr, and only 0.4 to 0.6 of the four highest measured constants, those of Nb₂O₅, SrTa₂O₆, LaLuO₃ and a bismuth borate.", "electronic_dielectric_constant": 4.42, "static_dielectric_constant": 21.3, "mean_born_charges_e": {"Hf": 5.21, "O": -2.5, "Ta": 6.04}}, "run_times": ["r²SCAN+rVV10 relaxation, perturbation theory with a field and Allen–Feldman sums in our DFT code (101 atoms): 706 s on 16 vCPUs (AMD EPYC)."]}